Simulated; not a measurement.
{"formula": "C13H21BrMgO", "space_group": "P-1", "property": "Bader charges", "method": {"name": "r²SCAN+rVV10, with Bader's analysis of the density", "program": "our DFT code", "known_error": "In our tests on over 100 crystals, our DFT code's and VASP's mean charges of an element differed by 0.01 e in the median, and by about 0.3 e at most, in perchlorates, where our DFT code's match a calculation with all the electrons."}, "notes": ["Sites are numbered by element in the order of the structure's list, and are given only where an element's atoms differ by 0.05 e or more.", "A Bader charge is not an oxidation state: in a salt it's usually smaller, and in an alloy it also counts how the atoms share the space.", "Our own script averages the atoms' charges, and gives any maximum of the density on a bond between two like atoms of a non-metal or metalloid to those atoms.", "The remaining notes are on the crystal's structure and ground state.", "In a crystal of molecules, the gap in r²SCAN+rVV10 was typically 35 to 45% narrower than by G₀W₀ in our tests."], "caution": "The crystal's structure or ground state is in some doubt; see the notes after the results.", "structure": {"cell": {"a": 7.532, "b": 8.438, "c": 12.224, "alpha": 86.28, "beta": 81.87, "gamma": 63.23}, "sites": [["Mg", "2i", 0.0626, 0.4224, 0.3604], ["H", "2i", -0.0004, 0.5504, 0.0975], ["H", "2i", 0.0474, 0.701, 0.8408], ["H", "2i", 0.0642, 0.9765, 0.7573], ["H", "2i", 0.0709, 0.0959, 0.3164], ["H", "2i", 0.0984, 0.649, 0.1785], ["H", "2i", 0.1784, 0.863, 0.6314], ["H", "2i", 0.1779, 0.6206, 0.0349], ["H", "2i", 0.1975, 0.8791, 0.0934], ["H", "2i", 0.1024, 0.0749, 0.0128], ["H", "2i", 0.2975, 0.6683, 0.7996], ["H", "2i", 0.2649, 0.0864, 0.8301], ["H", "2i", 0.2962, 1.0327, 0.0933], ["H", "2i", 0.3786, 0.3767, 0.5832], ["H", "2i", 0.3653, 0.0069, 0.3859], ["H", "2i", 0.3263, 0.748, 0.3162], ["H", "2i", 0.4396, 0.5495, 0.6101], ["H", "2i", 0.3711, 0.0809, 0.6414], ["H", "2i", 0.4684, 0.2469, 0.772], ["H", "2i", 0.4469, 0.3598, 0.9628], ["H", "2i", 0.4856, 0.1276, 0.4224], ["H", "2i", 0.5497, 0.411, 0.789], ["C", "2i", 0.0775, 0.8695, 0.7063], ["C", "2i", 0.1555, 0.6976, 0.7703], ["C", "2i", 0.1369, 0.5586, 0.109], ["C", "2i", 0.2382, 0.9706, 0.0412], ["C", "2i", 0.308, 0.2995, 0.2357], ["C", "2i", 0.3043, 0.3784, 0.1301], ["C", "2i", 0.389, 0.4534, 0.6486], ["C", "2i", 0.3862, 0.9551, 0.8416], ["C", "2i", 0.3917, 0.8758, 0.9455], ["C", "2i", 0.4528, 0.2933, 0.0423], ["C", "2i", 0.4692, 0.1308, 0.2475], ["C", "2i", 0.489, 0.0406, 0.3586], ["C", "2i", 0.5271, 0.334, 0.7289], ["O", "2i", 0.1856, 0.5497, 0.702], ["Br", "2i", 0.0053, 0.2868, 0.5511]], "relaxed_in": "r²SCAN+rVV10", "starting_structure": "a measured one from the Crystallography Open Database"}, "values": {"mean_charges_e": {"Mg": 1.68, "H": 0.02, "C": -0.01, "O": -1.2, "Br": -0.84}, "charges_of_unlike_sites_e": {"H1": 0.02, "H2": 0.05, "H3": 0.04, "H4": 0.0, "H5": -0.01, "H6": 0.02, "H7": 0.01, "H8": 0.01, "H9": 0.01, "H10": 0.06, "H11": 0.01, "H12": 0.05, "H13": 0.03, "H14": 0.0, "H15": 0.04, "H16": 0.03, "H17": 0.02, "H18": 0.03, "H19": 0.02, "H20": 0.0, "H21": 0.02, "C1": -0.02, "C2": 0.41, "C3": -0.04, "C4": -0.02, "C5": -0.52, "C6": -0.06, "C7": 0.46, "C8": -0.08, "C9": -0.03, "C10": -0.08, "C11": -0.05, "C12": -0.03, "C13": -0.03}, "mean_basin_volumes_Å3": {"Mg": 6.4, "H": 6.9, "C": 10.2, "O": 13.0, "Br": 42.0}}, "ground_state": {"method": "r²SCAN+rVV10", "program": "our DFT code", "energy_above_hull_meV_per_atom": 152, "magnetic_order": "none"}, "notes_on_the_results": {"notes": ["The remaining notes are on the crystal's structure and ground state.", "The crystal's relaxation moved far from the starting structure.", "Its volume ends 9% smaller than in the measured structure from which it began. The calculation leaves out thermal and zero-point expansion."]}, "run_times": {"this_property": ["Our DFT code, r²SCAN+rVV10 single point with Bader charges (74 atoms, 75 k-points): 70 s on 16 vCPUs (Intel Xeon)."]}}